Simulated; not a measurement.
{"formula": "Ag5F8", "space_group": "C2/m", "property": "magnetic ordering temperature, exchange couplings and magnons", "method": {"name": "r²SCAN linear response, with a classical Monte Carlo", "program": "The DFT code and UppASD 6.0.2"}, "notes": ["These values belong to the calculated collinear order, which may well not be the real one, and another order would have others.", "The spins are turned slightly, with all the electrons free to relax, and the energy is mapped on E = −Σ J e·e over pairs of unit vectors, so a positive J favours parallel spins.", "The Curie–Weiss temperature is much rougher than an ordering temperature, and can have the wrong sign where couplings compete.", "A coupling's neighbours are the number of such pairs that an atom of its first site has, on average.", "An element's sites are numbered as they come in the structure.", "The remaining notes are on the crystal's structure and ground state.", "Without a U, r²SCAN can turn an insulating oxide or halide with moments into a metal.", "r²SCAN can give a metal moments that are too large, or that the real one lacks, and can choose the wrong order."], "caution": "Some of these results are doubtful; see the notes after them.", "structure": {"cell": {"a": 9.536, "b": 7.139, "c": 7.922, "beta": 132.01}, "sites": [["Ag", "2a", 0, 0, 0], ["Ag", "4h", 0, 0.2364, 0.5], ["Ag", "4i", 0.4184, 0, 0.0947], ["F", "4i", 0.205, 0, 0.6801], ["F", "4i", 0.3366, 0, 0.3155], ["F", "8j", 0.0498, 0.2052, 0.8643]], "relaxed_in": "r²SCAN", "starting_structure": "a calculated one from the Alexandria database"}, "values": {"curie_temperature_K": 41, "mean_field_temperature_K": 173, "curie_weiss_temperature_K": 153, "model_keeps_the_order": true, "magnon_bandwidth_meV": 309, "mean_spins_with_what_they_induce_μB": {"Ag1": 0.28, "Ag2": 0.57}, "chief_couplings": [{"pair": "Ag2–Ag2", "distance_Å": 3.38, "neighbours": 1, "spins": "parallel", "J_meV": 2.4}, {"pair": "Ag2–Ag2", "distance_Å": 3.76, "neighbours": 1, "spins": "parallel", "J_meV": 40.5}, {"pair": "Ag1–Ag2", "distance_Å": 4.08, "neighbours": 4, "spins": "opposed", "J_meV": -0.04}, {"pair": "Ag1–Ag2", "distance_Å": 4.31, "neighbours": 4, "spins": "opposed", "J_meV": 0.26}, {"pair": "Ag1–Ag2", "distance_Å": 6.39, "neighbours": 4, "spins": "opposed", "J_meV": -0.8}, {"pair": "Ag1–Ag2", "distance_Å": 6.74, "neighbours": 4, "spins": "opposed", "J_meV": -0.49}, {"pair": "Ag1–Ag1", "distance_Å": 7.14, "neighbours": 2, "spins": "parallel", "J_meV": 9.3}]}, "ground_state": {"method": "r²SCAN", "program": "dft", "energy_above_hull_meV_per_atom": 55, "magnetic_order": "ferrimagnetic", "kind_of_order_is_decided_in_this_method": false}, "notes_on_the_results": {"notes": ["An oxide or a halide without a gap is often a false metal, whose couplings can be far from the real crystal's.", "In this calculation it is a metal. The moments on Ag3 (0.14 μB), F1 (0.11 μB) and F2 (0.12 μB) count as induced, and not as spins. Induced moments are by Hirshfeld's partitioning. The spins of Ag1 are given the atoms' own moments, by Hirshfeld's partitioning, since the DFT code's figure for the moment that turns with each is much smaller, or of the other sign. The magnons depend on that choice, and are rough. Divalent silver is like divalent copper, for which KCuF₃ came out over four times too warm, and it has hardly been tested here.", "All of one atom's couplings add up to: Ag1 +23.6, Ag2 +46.5 meV. In such a sum each counts as positive where it favours this order. The model fades them out between 12 and 24 Å, and each sum is of the faded ones, though the chief couplings are given whole. In the model, parallel spins lie 2.9 meV per spin above this order, with the structure held.", "In the model this order is stable against every small turn, so no spiral, canting or other order lies lower.", "In one direction its order has next to no stiffness, since its layers or chains are hardly coupled or since couplings cancel, and a lone layer or chain of such spins never quite orders. So the Monte Carlo's figure is only an estimate: the temperature at which the order spreads across the finite sample that was simulated, or across one of its layers. Whether and where the real crystal orders would depend on its anisotropy and on quantum fluctuations, which are left out. In a ferrimagnet the Curie–Weiss temperature describes only the susceptibility far above the transition, and says little about the transition itself.", "The magnons are from linear spin-wave theory without anisotropy, and the long waves' energy doesn't go as the square of their wavevector, so no stiffness is given for them. The higher magnons would be broadened by the electrons' spin flips. The model holds these small moments at a fixed size, so its magnons may be far off.", "The response is on a k-mesh of 441 points, with a smearing of 0.1 eV.", "Moments this small change their size as they turn, which the model leaves out, so the temperatures may be wrong by a factor of two or more.", "A metal's distant couplings converge slowly. In our test on 142 metals of up to 16 atoms, by the force theorem, a k-mesh 1.5 times as fine, with the couplings faded out by 36 Å, changed the mean-field temperature by a median 1%. It changed those stiffnesses and magnon speeds that we would give as values by a median 3%, and one in ten by over 14%, and it reversed the order's stability against small turns in 9 of the metals.", "The remaining notes are on the crystal's structure and ground state.", "The crystal's relaxation moved far from the starting structure.", "Started from a learned potential's guess instead, DFT relaxes the crystal into another form, with space group C2/m and 14.94 Å³ per atom, which is 21 meV per atom lower, and which the energy above the hull doesn't count.", "The magnetic order is undecided, since the lowest states are too close to rank with confidence."]}, "run_times": {"this_property": ["r²SCAN single point (13 atoms, 72 k-points, spin-polarised, light settings): 16 s on 4 vCPUs (AMD EPYC).", "r²SCAN single point with exchange couplings (13 atoms, 441 k-points, spin-polarised): 5.5 min on 16 vCPUs (Intel Xeon).", "UppASD, classical Heisenberg Monte Carlo temperature scan with the model's ground state and spin waves (3 spins and 1,289 couplings per cell, supercells of some thousands of spins): 4.0 min on 2 vCPUs (AMD EPYC).", "Together these used 97 vCPU-minutes."]}}